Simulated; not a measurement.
{"property": "adsorption energy beyond DFT", "adsorbate": "RuO4", "adsorbate_name": "ruthenium tetroxide", "adsorbate_formula": "O4Ru", "surface": "bare monoclinic ZrO₂(-111)", "series": ["Adsorption of compounds of Ru on bare monoclinic ZrO₂(-111), changing the ligands", "Adsorption of RuO4 on bare oxides, changing the oxide", "Adsorption of RuO4 on monoclinic ZrO₂(-111), changing how the surface is ended"], "definition": "The energy of the slab with one adsorbate, less those of the relaxed clean slab and the free adsorbate, so that a negative one means binding. It has no zero-point, thermal or spin–orbit term.", "slab": "The slab was cut from the bulk crystal, with 3 trilayers, of which the lowest is held. Its back is bare and relaxed. Its cell has 72 O and 36 Zr, and one adsorbate on one side, which is 0.75 per nm².", "structures": "A value beyond DFT is from single points on r²SCAN+rVV10's lattice and structures, and not at its own minimum. The structure with the adsorbate is the lowest found in which it stays whole, from poses that learned potentials proposed. 3 of its O are each bonded to 1 Zr of the surface; its Ru is bonded to 1 O of the surface.", "methods": {"RPA": "Exact exchange and the RPA's correlation on PBEsol's orbitals, with PAW, cutoffs of 570 eV for the orbitals and 200 eV for the response, and the DFT code's own corrections for that cutoff and for the mesh. It takes the whole slab, without spin, in a cell 24 Å high, with the Γ point, and the free adsorbate in a box. rSE adds renormalised single excitations.", "the functionals": "Plane-wave PAW DFT, with a dipole correction and Gaussian smearing of 0.01 eV, extrapolated to none. r²SCAN+rVV10 relaxed the slabs at a cutoff of 570 eV with the Γ point. rev-vdW-DF2, RPBE-D3, HSE06-D3 and ωB97M-V are self-consistent single points on those structures, at 510 eV (570 for ωB97M-V). D3 is the dftd3 library's, with zero damping for RPBE and Becke–Johnson damping for HSE06. The free adsorbate is in a box, at Γ. The DFT code's cutoffs are the middle of a smooth edge, and its single points have its search for lower electronic states. The slab's runs have no spin, and that with the adsorbate was tested for a magnetic state."}, "known_errors": {"beyond DFT": "This sort of face and adsorbate is unchecked against measurements. Against 13 measured energies of small molecules on bare TiO₂, RPA+rSE erred by 0.23 eV (29%) on average, nearly all by binding too strongly, which missed our marks; RPA erred by 0.06 eV (8%) on average, which met our marks; r²SCAN+rVV10 erred by 0.14 eV (18%) in the same cases. rSE can overshoot in bonds to a metal with an empty d shell. In 76 adsorptions on covalent faces, mostly weak ones (with a median of 0.4 eV), correcting a cluster to CCSD(T) moved RPA+rSE by 0.03 eV (6%) on average, and the RPA alone lay 0.09 eV (17%) from the result. In tests of convergence alone, a finer mesh or a higher response cutoff moved the RPA by 0.01 eV (1%) on average.", "the functionals": "Against 25 measured energies of small molecules on bare MgO, TiO₂ and ZnO, r²SCAN+rVV10 passed our check. It missed them by 0.12 eV on average (20% of their mean), always binding too strongly, and changes between like cases by 0.08 eV (23%). The other methods' errors in the energies were 9% in rev-vdW-DF2, 17% in RPBE-D3, 24% in HSE06-D3 and 19% in ωB97M-V. None of those adsorbates had Ru, so this case counts as unchecked. In 76 adsorptions of molecules on silicon and, less often, its oxide and nitride, mostly weak ones, the mean differences from our values corrected to CCSD(T) were 8% (0.05 eV) for r²SCAN+rVV10, 10% for rev-vdW-DF2, 12% for ωB97M-V, 15% for RPBE-D3 and 17% for HSE06-D3. In 70 random cases, two searches that were at least as thorough as this one differed by over 0.05 eV in five (by up to 1.2 eV, or about 50%), and in a sixth only one of them found a minimum with the molecule whole. So a lower structure is missed in a few per cent or more. In 25 cases, 1.3 to 2 times the area moved the energy by 0.02 eV on average (1%), and 0.19 at most. In 27 cases on nine crystalline faces, a slab half as thick again moved it by 0.01 eV on average (1%) and 0.08 at most, but on rutile TiO₂(110) the thickness moved it by up to 0.3 eV (12%)."}, "adsorption_energy_eV": {"RPA+rSE": -1.59, "RPA": -1.02, "r²SCAN+rVV10": -1.33, "rev-vdW-DF2": -1.01, "RPBE-D3": -0.7, "HSE06-D3": -1.11, "ωB97M-V": -1.04}, "agreement": "All the methods agree on the sign.", "parts_of_RPA+rSE_eV": {"without_correlation": 0.86, "RPA_correlation": -1.88, "single_excitations": -0.57}, "structure": {"about": "In Å, from the slab's nearest atom, with z along the outward normal.", "cell_ang": [[11.97, 0.0, 0.0], [-4.981, 11.115, 0.0], [0.0, 0.0, 26.0]], "adsorbate": ["Ru -0.39 -0.07 2.18", "O -1.98 0.05 1.53", "O 0.48 -1.53 1.89", "O 0.48 1.40 2.04", "O -0.68 -0.18 3.84"], "nearest_atoms_of_the_slab": ["O 0.00 0.00 0.00", "Zr -1.99 0.41 -0.81", "Zr 1.18 1.94 -0.27", "Zr 0.55 -2.13 -0.52", "O 2.72 1.02 0.59", "O -3.94 -0.15 -0.51", "O -0.68 -3.68 0.15", "O 0.00 3.82 0.14", "O -3.12 2.20 -0.52", "O 2.57 -1.52 -0.53", "O -3.64 -2.67 0.60", "O -1.51 -1.61 -1.31", "O 1.78 -3.87 -0.34", "O 2.45 3.59 -0.33", "O -0.75 1.97 -1.52"]}, "run_times": ["the RPA on PBEsol's orbitals, in the DFT code, 2 runs (108 to 113 atoms): 74 to 75 s each on one H200.", "the RPA on PBEsol's orbitals, for the free adsorbate, in the DFT code (5 atoms): 15 s on one H200."]}